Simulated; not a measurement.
{"material": "Ag(111) on Mo₂N(100) (anti-anatase structure)", "family": "metal films on conducting carbides and nitrides", "design": {"metal": "Ag(111)", "substrate": "Mo2N(100)"}, "interface": "Ag(111) on Mo₂N(100) (anti-anatase structure)", "metal_structure": "fcc", "model": "A clean film on a clean face, at 0 K. It is strained to a common cell with at least six of its atoms to a layer, and never to a smaller one or a multiple of that, even where the two lattices match, so it usually meets the face at many different sites. The work of adhesion is the work to part them, or twice the metal's surface energy if that is less. The contact angle follows from it by the Young–Dupré equation.", "method": "r²SCAN+rVV10 with PAW at 450 eV, in the DFT code. The learned potential PET-MAD searched for the face's reconstruction and the film's placing, and DFT relaxed the lowest that it found, with the ceramic's lower half held and the film's outer layers rigid. There is no dipole correction. Each material's crystal and surface energy, and an insulator's band edges, were calculated once beforehand, and aren't among this design's timed runs.", "check_against_measurements": {"summary": "The work of adhesion was compared with published wetting, mostly read at second hand (Samsonov 1980, Xiao 1996, Nicholas 1998, Frage 2002, and others). Nearly all is of liquid drops, whose works were divided by 0.78, the median ratio of the liquids' measured tensions to the calculated surface energies. Only six pairs on these crystals were scored, too few for a verdict. Changes between Ag, Cu, Co and Ni on TiN were 0.89 J/m² off, against 1.68 for predicting none. The one change of substrate was 2.7 J/m² off, against a single doubtful angle for Co on ZrN, so the least change is supported only for a change of metal. On TiN and TiC, Ag, Cu, Co and Sn came out 0.5 to 1.2 J/m² too high. Pairs that reacted in the laboratory or were disputed were left out, though some are allowed here, such as Co on TiC. The angle was not scored, and the height is unchecked. Those six are all on the rock salt structure. Two that were found later, Cu on Mo₂C and Ag on Ti₂SnC, were missed by 0.1 and 0.2 J/m². The second was calculated to wet fully, so its value is just twice silver's surface energy. The other structures are unchecked, as are films of Sb, Bi and compounds.", "properties": {"work of adhesion": {"bar": "missed, with an error in a change of 1.30 J/m² where at most 0.45 was allowed, on 4 independent changes where 8 were needed", "least_change_taken_as_resolved": "1.5 J/m²"}}}, "work_of_adhesion_J_per_m2": 2.27, "work_to_part_J_per_m2": 2.27, "work_to_part_before_sides_relax_J_per_m2": 2.58, "work_to_part_by_PET_MAD_J_per_m2": 1.65, "given_back_as_sides_relax_J_per_m2": {"film": 0.1, "ceramic": 0.21}, "contact_angle_degrees": 33, "metal_surface_energy_J_per_m2": 1.24, "ceramic_surface_energy_mean_of_both_faces_J_per_m2": 2.39, "first_layer_above_highest_ceramic_atom_angstrom": 2.46, "first_layer_to_nearest_ceramic_atom": {"Ag–Mo": {"least_angstrom": 2.77, "mean_angstrom": 2.86, "film_atoms": 9, "film_atoms_near_the_least": 9, "near_means_within_angstrom": 0.35}, "Ag–N": {"least_angstrom": 2.72, "mean_angstrom": 3.07, "film_atoms": 9, "film_atoms_near_the_least": 4, "near_means_within_angstrom": 0.35}}, "in_the_top_angstrom_of_a_cell_of_the_bare_face": "2 N and 4 Mo", "area_angstrom2": 67.1, "film_principal_strains": [0.0556, -0.0173], "angle_as_laid_between_film_shortest_in_plane_bond_and_face_shortest_repeat_degrees": 0.0, "k_mesh": [4, 3, 1], "crystals": ["Mo₂N is indexed in I41/amd, with a = 4.248 Å, c = 7.903 Å, as DFT relaxed it. It started from the Crystallography Open Database's entry 1541975, which PET-MAD relaxed first."], "structure_relaxed_by_PET_MAD": {"cell_angstrom": [[-8.495, 0.0, 0.0], [-4.248, -7.903, 0.0], [0.0, 0.0, 27.12]], "elements": ["Mo", "Mo", "Mo", "Mo", "Mo", "Mo", "Mo", "Mo", "N", "N", "N", "N", "Mo", "Mo", "Mo", "Mo", "Mo", "Mo", "Mo", "Mo", "N", "N", "N", "N", "Mo", "Mo", "Mo", "Mo", "Mo", "Mo", "Mo", "Mo", "N", "N", "N", "N", "Mo", "Mo", "Mo", "Mo", "Mo", "Mo", "Mo", "Mo", "N", "N", "N", "N", "Ag", "Ag", "Ag", "Ag", "Ag", "Ag", "Ag", "Ag", "Ag", "Ag", "Ag", "Ag", "Ag", "Ag", "Ag", "Ag", "Ag", "Ag", "Ag", "Ag", "Ag", "Ag", "Ag", "Ag", "Ag", "Ag", "Ag", "Ag", "Ag", "Ag", "Ag", "Ag", "Ag", "Ag", "Ag", "Ag"], "positions_angstrom": [[-10.618, -7.889, 5.732], [-6.37, -7.889, 5.732], [-6.371, -3.764, 5.71], [-2.123, -3.764, 5.71], [-8.495, -5.934, 5.732], [-4.248, -5.934, 5.732], [-8.494, -2.157, 5.711], [-4.247, -2.157, 5.711], [-6.372, -5.799, 5.5], [-10.62, -5.799, 5.5], [-4.247, -0.123, 5.5], [-8.495, -0.123, 5.5], [-8.496, -4.062, 7.729], [-4.248, -4.062, 7.729], [-8.496, -7.793, 7.729], [-4.248, -7.793, 7.729], [-6.372, -1.866, 7.729], [-2.124, -1.866, 7.729], [-6.372, -6.038, 7.729], [-10.619, -6.038, 7.729], [-8.496, -1.976, 7.729], [-4.248, -1.976, 7.729], [-6.372, -3.952, 7.729], [-2.124, -3.952, 7.729], [-6.376, -0.176, 9.896], [-2.124, -0.201, 9.864], [-6.374, -3.862, 9.97], [-2.125, -3.862, 9.924], [-8.508, -5.718, 9.887], [-4.237, -5.723, 9.891], [-8.493, -2.049, 9.943], [-4.25, -2.045, 9.954], [-6.375, -5.987, 9.85], [-10.622, -5.973, 9.915], [-4.247, 0.074, 9.858], [-0.012, 0.069, 9.863], [-8.536, -3.971, 11.93], [-4.227, -4.005, 11.934], [-8.426, -7.749, 11.94], [-4.328, -7.71, 11.954], [-6.381, -1.814, 11.956], [-2.126, -2.058, 11.93], [-6.387, -5.998, 11.914], [-10.61, -6.283, 12.042], [-8.515, -1.877, 12.019], [-4.243, -1.914, 12.03], [-6.384, -3.925, 12.041], [-10.628, -4.184, 11.993], [-14.935, -8.05, 14.223], [-13.442, -5.594, 14.423], [-16.391, -10.665, 14.652], [-12.061, -8.121, 14.633], [-10.722, -5.334, 14.735], [-13.535, -10.687, 14.662], [-17.861, -8.117, 14.593], [-16.482, -5.613, 14.363], [-19.214, -10.93, 14.649], [-16.381, -9.002, 16.902], [-14.977, -6.436, 16.78], [-17.79, -11.772, 16.908], [-13.572, -9.007, 16.906], [-12.148, -6.442, 16.946], [-14.976, -11.632, 16.99], [-19.219, -9.134, 16.934], [-17.803, -6.444, 16.931], [-20.651, -11.783, 16.904], [-17.814, -10.026, 19.267], [-16.398, -7.392, 19.267], [-14.982, -4.757, 19.267], [-14.982, -10.026, 19.267], [-13.566, -7.392, 19.267], [-12.15, -4.757, 19.267], [-12.15, -10.026, 19.267], [-10.734, -7.392, 19.267], [-9.318, -4.757, 19.267], [-14.982, -8.27, 21.62], [-13.566, -5.635, 21.62], [-16.398, -10.904, 21.62], [-12.15, -8.27, 21.62], [-10.734, -5.635, 21.62], [-13.566, -10.904, 21.62], [-17.814, -8.27, 21.62], [-16.398, -5.635, 21.62], [-19.23, -10.904, 21.62]]}, "structure_relaxed_by_DFT": {"cell_angstrom": [[-8.495, 0.0, 0.0], [-4.248, -7.903, 0.0], [0.0, 0.0, 27.12]], "elements": ["Mo", "Mo", "Mo", "Mo", "Mo", "Mo", "Mo", "Mo", "N", "N", "N", "N", "Mo", "Mo", "Mo", "Mo", "Mo", "Mo", "Mo", "Mo", "N", "N", "N", "N", "Mo", "Mo", "Mo", "Mo", "Mo", "Mo", "Mo", "Mo", "N", "N", "N", "N", "Mo", "Mo", "Mo", "Mo", "Mo", "Mo", "Mo", "Mo", "N", "N", "N", "N", "Ag", "Ag", "Ag", "Ag", "Ag", "Ag", "Ag", "Ag", "Ag", "Ag", "Ag", "Ag", "Ag", "Ag", "Ag", "Ag", "Ag", "Ag", "Ag", "Ag", "Ag", "Ag", "Ag", "Ag", "Ag", "Ag", "Ag", "Ag", "Ag", "Ag", "Ag", "Ag", "Ag", "Ag", "Ag", "Ag"], "positions_angstrom": [[-10.618, -7.889, 5.732], [-6.37, -7.889, 5.732], [-6.371, -3.764, 5.71], [-2.123, -3.764, 5.71], [-8.495, -5.934, 5.732], [-4.248, -5.934, 5.732], [-8.494, -2.157, 5.711], [-4.247, -2.157, 5.711], [-6.372, -5.799, 5.5], [-10.62, -5.799, 5.5], [-4.247, -0.123, 5.5], [-8.495, -0.123, 5.5], [-8.496, -4.062, 7.729], [-4.248, -4.062, 7.729], [-8.496, -7.793, 7.729], [-4.248, -7.793, 7.729], [-6.372, -1.866, 7.729], [-2.124, -1.866, 7.729], [-6.372, -6.038, 7.729], [-10.619, -6.038, 7.729], [-8.496, -1.976, 7.729], [-4.248, -1.976, 7.729], [-6.372, -3.952, 7.729], [-2.124, -3.952, 7.729], [-6.374, -0.146, 9.876], [-2.126, -0.18, 9.852], [-6.374, -3.85, 9.95], [-2.127, -3.859, 9.927], [-8.504, -5.749, 9.859], [-4.242, -5.751, 9.862], [-8.494, -2.049, 9.938], [-4.252, -2.057, 9.939], [-6.374, -5.956, 9.882], [-10.618, -5.947, 9.904], [-4.24, 0.04, 9.881], [-0.012, 0.044, 9.88], [-8.528, -3.96, 11.958], [-4.231, -4.003, 11.96], [-8.444, -7.742, 11.943], [-4.304, -7.702, 11.949], [-6.372, -1.801, 11.986], [-2.118, -2.062, 11.957], [-6.384, -5.991, 11.924], [-10.613, -6.276, 12.017], [-8.508, -1.875, 11.998], [-4.232, -1.917, 11.998], [-6.381, -3.902, 12.0], [-10.623, -4.174, 11.981], [-14.931, -8.069, 14.169], [-13.424, -5.6, 14.354], [-16.384, -10.705, 14.58], [-12.054, -8.154, 14.574], [-10.724, -5.369, 14.658], [-13.538, -10.725, 14.582], [-17.878, -8.154, 14.528], [-16.498, -5.632, 14.295], [-19.214, -10.932, 14.578], [-16.373, -9.021, 16.797], [-14.972, -6.452, 16.69], [-17.785, -11.797, 16.812], [-13.573, -9.032, 16.805], [-12.142, -6.47, 16.854], [-14.972, -11.66, 16.894], [-19.213, -9.162, 16.849], [-17.798, -6.468, 16.834], [-20.65, -11.802, 16.808], [-17.802, -10.052, 19.128], [-16.386, -7.417, 19.128], [-14.97, -4.783, 19.128], [-14.97, -10.052, 19.128], [-13.554, -7.417, 19.128], [-12.138, -4.783, 19.128], [-12.138, -10.052, 19.128], [-10.722, -7.417, 19.128], [-9.306, -4.783, 19.128], [-14.97, -8.295, 21.481], [-13.554, -5.661, 21.481], [-16.386, -10.93, 21.481], [-12.138, -8.295, 21.481], [-10.722, -5.661, 21.481], [-13.554, -10.93, 21.481], [-17.802, -8.295, 21.481], [-16.386, -5.661, 21.481], [-19.218, -10.93, 21.481]]}, "run_times": ["search of a film's placings with PET-MAD (84 atoms): 63 s on 16 vCPUs (AMD EPYC).", "r²SCAN+rVV10 relaxation of a slab, 5 runs (36 to 84 atoms): 71 to 267 s each on 16 vCPUs (AMD EPYC, Intel Xeon)."]}